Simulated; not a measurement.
{"formula": "Sc4Ru3Cu", "space_group": "P4/mmm", "property": "orbital make-up of the electronic states", "method": {"name": "r²SCAN, with Löwdin's projections of the states", "program": "our DFT code", "known_error": "In our tests on 61 crystals, our DFT code and VASP agreed within 0.05 eV on a centre and 1 point on a share nine times in ten, but another choice of orbitals often changes a share by 10 to 60% of itself, and typically moves a centre by 0.1 eV, or by 0.3 for an early metal's d and 0.7 for a metal's p."}, "notes": ["Our DFT code projects the states on free atoms' orbitals, made orthogonal by Löwdin's method, and our own script averages over energy, so counts and shares are approximate.", "A shell's centre is the mean energy of the middle 80% of its filled states, over all its element's atoms, and its marks are the means around their 10% and 90% points. Its count includes its share of the bonds, so a formally empty shell has one too.", "Energies are from the Fermi level, and states are counted down to −12 eV, or −17 for Sc 3d. A shell may have gaps between its marks, so its centre is a mean and needn't be a level. Weight in a distant band can pull a mark far out, and the centre too.", "Densities of states are of both spins, and are converged to about 5%, except beside narrow peaks and in dips. Those at the Fermi level are averaged over about 0.1 eV, so beside a steep edge they take in its tail.", "The rest of the states lies in shells that aren't named, such as most elements' outer s, or in no orbital, as between the atoms. Most metals' empty p shells aren't projected on, so their neighbours' counts and shares take in part of that weight.", "The d shell of Sc is wide enough to take in part of the neighbours' states, so its weight in the filled states and at the Fermi level can be too high."], "structure": {"cell": {"a": 4.527, "c": 6.394}, "sites": [["Sc", "4i", 0, 0.5, 0.2445], ["Ru", "1a", 0, 0, 0], ["Ru", "1b", 0, 0, 0.5], ["Ru", "1c", 0.5, 0.5, 0], ["Cu", "1d", 0.5, 0.5, 0.5]], "relaxed_in": "r²SCAN", "starting_structure": "a calculated one from the Alexandria database"}, "values": {"filled_shells": {"Sc 3d": {"electrons_per_atom": 1.8, "centre_eV": -1.91, "lower_mark_eV": -3.5, "upper_mark_eV": -0.4}, "Ru 4d": {"electrons_per_atom": 7.6, "centre_eV": -1.79, "lower_mark_eV": -3.1, "upper_mark_eV": -0.7}, "Cu 3d": {"electrons_per_atom": 9.7, "centre_eV": -3.29, "lower_mark_eV": -3.6, "upper_mark_eV": -2.4}}, "states_at_the_fermi_level_per_eV_per_atom": 0.47, "mean_states_per_eV_per_atom_in_ranges_from_the_fermi_level": {"−1.5 to 0 eV": 1.11, "−0.3 to 0 eV": 0.49, "0 to 0.3 eV": 0.35, "0 to 1.5 eV": 0.42}, "shares_at_the_fermi_level_percent": {"Sc 3d": 44, "Ru 4d": 24, "Cu 3d": 3, "the rest": 29}, "states_at_the_fermi_level_per_eV_per_atom_of_its_element": {"Sc 3d": 0.41, "Ru 4d": 0.3, "Cu 3d": 0.1}}, "ground_state": {"method": "r²SCAN", "program": "our DFT code", "energy_above_hull_meV_per_atom": 0, "magnetic_order": "none"}, "notes_on_the_results": {"notes": ["Within 1.5 eV of the Fermi level the density of states, per eV and atom and averaged over about 0.1 eV, is highest (2.08) at the lower end of that range. Within 1.5 eV of the Fermi level it is lowest (0.30) at +0.20 eV."]}, "run_times": {"this_property": ["Our DFT code, r²SCAN single point with density of states (8 atoms, 384 k-points, 2,475-point k-mesh for the density of states): 17 s on 16 vCPUs (AMD EPYC)."]}}